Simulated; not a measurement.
{"title": "On chlorinated monoclinic HfO₂(-111), with 9.2 Cl per nm², one Hf atom takes 1 I in exchange for the surface's halide", "sort": "ligand exchange", "process": "A model of a step in thermal atomic layer etching. Materials and reagents are varied systematically, so this pair needn't be a known or workable etch.", "surface": "chlorinated monoclinic HfO₂(-111), with 9.2 Cl per nm². The reacting atom is one of the top Hf atoms, chosen for its bonds to Cl. As prepared it has 4 O and 3 Cl as neighbours, of which no Cl is terminal. But the starting surface here is a rebuilt form that a search found, 0.76 eV below the prepared one in r²SCAN+rVV10, in which the Hf atom has already come out onto the surface, 3.2 Å from its site, and has 5 Cl and 1 O as neighbours. Some O and Cl have also changed sites.", "notation": "Each energy is that of its equation's right side less the left, so it's negative where energy is released. What isn't in square brackets is a gas.", "series": [{"series": "On chlorides, heavier halides and chlorinated surfaces, a metal atom takes 1 I in exchange for the surface's halide", "what_changes": "the surface", "here": "chlorinated monoclinic HfO₂(-111), with 9.2 Cl per nm²"}, {"series": "On surfaces of HfO₂ that end in a halide, a metal atom takes 1 I in exchange for the surface's halide", "what_changes": "the face or the site", "here": "chlorinated monoclinic HfO₂(-111), with 9.2 Cl per nm²"}, {"series": "On chlorinated monoclinic HfO₂(-111), with 9.2 Cl per nm², one Hf atom takes 1 of an anionic ligand in exchange for the surface's halide", "what_changes": "the ligand", "here": "I"}, {"series": "On chlorinated monoclinic HfO₂(-111), with 9.2 Cl per nm², one Hf atom takes one I after another", "what_changes": "their number", "here": 1}], "method": {"slab": "The slab was cut from the bulk crystal, with 3 trilayers, of which the lowest is held. Some of the top layer's O were each exchanged for two Cl, at places that were sought with the learned potential PET-MAD and ranked in r²SCAN+rVV10. Its back has the same ending, which is held too. For this record DFT relaxed all but the 42 held atoms of the slab's 120 (Hf₃₆O₆₀Cl₂₄), in a periodic cell of 11.87 by 12.09 Å at 114° (1.31 nm²) that is 30 Å high.", "dft": "Plane-wave PAW DFT in our DFT code, with a cutoff of 570 eV (around which the plane waves fade out), the Γ point alone, Gaussian smearing of 0.02 eV and a dipole correction. Each gas is one molecule in a box, at the same cutoff. Structures were converged on r²SCAN+rVV10's own forces, to 0.03 eV/Å unless a doubt says otherwise, by our optimiser, in which a learned potential only chooses the next point. Each energy is then a single point with a search for lower electronic states, magnetic ones included. The values in HSE06-D3(BJ), rev-vdW-DF2, RPBE and ωB97M-V are such single points on r²SCAN+rVV10's structures, and not those methods' own minima or saddles. RPBE has no dispersion term, so can put a state that dispersion binds, as it does a large adsorbed molecule, far too high.", "search": "Each changed surface was searched with the potential PET-MAD-S 1.6, learned from r²SCAN without spin, with D3(BJ) added, in 288 to 528 relaxations from random starts, short hot dynamics, ligands placed anew and hops of anions. Only forms in which every ligand is whole and bonded to the reacting atom, and no other metal atom has moved by over 1.6 Å, were counted. Those counts include a deeper search, from new starts and with more moves of anions, for the starting surface, the surface with 1 I on its Hf atom and 1 Cl fewer and the surface without its Hf atom and 4 Cl. The prepared surface stays the start unless DFT puts another form over 0.1 eV lower. The vacancy was also searched without the limit on moves, which gained 0.1 eV at most. More starts were then made from these states' forms and their relatives' (with other ligands, or more or fewer, on this slab or a like one), and most were first relaxed and ranked with a second learned potential. Such a start led DFT to the given form of [the starting surface] and [the surface with 1 I on its Hf atom and 1 Cl fewer]. This record's counts and times leave out that ranking, and the starts that weren't kept. Molecules' shapes and spins were searched with the learned potential OrbMol-v2. DFT relaxed the lowest one or few of each, and its own lowest is given. A lower form may exist."}, "known_errors": ["This sort missed our check against the temperatures at which chlorosilanes and TiCl₄ begin to etch fluoride powders, which tests only an order. Over 17 cases, the energy of an atom's whole removal from one flat face in r²SCAN+rVV10 put 28 of 38 like pairs (74%) in the measured order, where the mark was 75% and chance gives 50%. Those cases rest on seven slabs, and no other ligand or sort of surface was tested.", "A search with twice the effort and another seed led DFT to a form of one of the changed surfaces over 0.1 eV lower in 11 of 46 repeated cases (by up to 1.33 eV). Those repeats were made without any deeper search. On halides, slabs with 1.5 to 2.1 times the atoms changed 12 cases' energies by 0.076 eV on average (2.1% of their mean size), and by at most 0.22. VASP, on the same structures and where it found the same total moments, changed 26 cases' energies by 0.035 eV on average (1.3% of their mean size), and by at most 0.18. A finer k-mesh changed 24 cases' energies by 0.007 eV on average (0.2% of their mean size), and by at most 0.08.", "With two or more ligands on the atom, one search alone can miss a far lower form. ", "Molecules and crystals passed our check of the changes between like cases, against measured or tabulated enthalpies, which include the vibrations that these energies lack. r²SCAN+rVV10's mean errors, with their shares of the enthalpies' mean size, were 0.17 eV (5%) for 19 sublimations of halides, 0.10 eV (9%) for 13 gaseous dimers and adducts, 0.31 eV (33%) for 9 gas reactions that each exchange two to four F for Cl (half of it from InF₃ alone) and 0.33 eV (35%) for 4 reactions that form gaseous acetylacetonates. In the first two groups its values mostly lie above the enthalpies. On r²SCAN+rVV10's structures the four shares were 4, 8, 50 and 52% in HSE06-D3(BJ); 11, 10, 39 and 46% in rev-vdW-DF2; 43, 42, 41 and 53% in RPBE; 4, 5, 35 and 24% in ωB97M-V.", "Energies are electronic ones, extrapolated to no smearing, with no zero-point, thermal or entropy terms and no spin–orbit coupling. They hold for this slab and coverage, and the slab's size wasn't varied for this case.", "These are differences between minima. No barrier was calculated, nor any decomposition of the ligands, and each gas is the one written molecule, though some would condense or form larger ones."], "doubts": ["Its Cl are crowded, as close as about 3 Å, so taking one off also releases strain."], "values": [{"quantity": "energy to take up the last ligand from its acid", "definition": "[the starting surface] + HI → [the surface with 1 I on its Hf atom and 1 Cl fewer] + HCl", "eV": {"r²SCAN+rVV10": 0.15, "HSE06-D3(BJ)": 0.02, "rev-vdW-DF2": 0.16, "RPBE": 0.22, "ωB97M-V": 0.14}, "agreement": "The 4 methods with dispersion agree on the sign, and span 0.14 eV, or 93% of r²SCAN+rVV10's value. RPBE, without dispersion, has the same sign as r²SCAN+rVV10."}, {"quantity": "energy for the atom to leave with its ligands", "definition": "[the surface with 1 I on its Hf atom and 1 Cl fewer] → [the surface without its Hf atom and 4 Cl] + HfCl₃I", "eV": {"r²SCAN+rVV10": 2.26, "HSE06-D3(BJ)": 2.59, "rev-vdW-DF2": 1.84, "RPBE": -0.05, "ωB97M-V": 2.52}, "agreement": "The 4 methods with dispersion agree on the sign, and span 0.75 eV, or 33% of r²SCAN+rVV10's value. RPBE, without dispersion, has the opposite sign to r²SCAN+rVV10."}, {"quantity": "energy for the atom to leave as its plain halide", "definition": "[the starting surface] → [the surface without its Hf atom and 4 Cl] + HfCl₄", "eV": {"r²SCAN+rVV10": 2.27, "HSE06-D3(BJ)": 2.53, "rev-vdW-DF2": 1.85, "RPBE": 0.02, "ωB97M-V": 2.51}, "agreement": "The 4 methods with dispersion agree on the sign, and span 0.68 eV, or 30% of r²SCAN+rVV10's value."}, {"quantity": "energy of the whole removal from this site", "definition": "[the starting surface] + HI → [the surface without its Hf atom and 4 Cl] + HfCl₃I + HCl", "eV": {"r²SCAN+rVV10": 2.41, "HSE06-D3(BJ)": 2.62, "rev-vdW-DF2": 2.0, "ωB97M-V": 2.67}}], "notes": ["Around the vacancy, 1 of the surface's own O has changed site. That state's energy includes this, on which the methods can differ much."], "states": {"about": "All of these are r²SCAN+rVV10's, unless a key names another method. An atom's number is its place in the cell, and a bonded neighbour is any atom within about 1.3 times the sum of the covalent radii. A slab's gap and edges are those of the whole thin slab at its k-points, surface states and underside included, so they aren't the material's own. Where a molecule has no bound empty level, its LUMO is a state of its box. The dipole is the whole cell's, and is positive where its positive end is on top. Numbers differ from state to state. Positions are those of the reacting atom, its ligands and their bonded neighbours, or of the atoms around a vacancy, with the vacuum along +z.", "each": [{"state": "the starting surface", "formula": "Hf₃₆O₆₀Cl₂₄", "other_starts_relaxed_by_dft_lie_higher_by_eV": [0.72, 0.72, 0.75, 0.76], "bonded_neighbours_Å": {"Hf107": "O104 2.06, Cl109 2.29, Cl110 2.34, Cl120 2.50, Cl114 2.52, Cl116 2.86"}, "bonds_that_tie_it_to_the_surface_Å": {"Hf107": [2.06, 2.5, 2.52, 2.86]}, "bader_charges_e": {"Hf107": 2.5}, "gap_eV": {"r²SCAN+rVV10": 3.55, "HSE06-D3(BJ)": 4.51}, "band_edges_from_the_vacuum_eV": {"r²SCAN+rVV10": {"highest_filled": -7.9, "lowest_empty": -4.36}, "HSE06-D3(BJ)": {"highest_filled": -8.5, "lowest_empty": -4.0}}, "dipole_e_Å": -0.1, "positions_Å": "O104 6.71 9.08 15.71; Hf107 6.29 8.54 17.65; Cl109 7.94 8.76 19.23; Cl110 4.61 7.65 19.00; Cl114 7.03 6.25 16.92; Cl116 3.93 8.69 16.04; Cl120 5.54 10.93 17.63"}, {"state": "the surface with 1 I on its Hf atom and 1 Cl fewer", "formula": "Hf₃₆O₆₀ICl₂₃", "other_starts_relaxed_by_dft_lie_higher_by_eV": [0.73, 0.78, 0.78, 0.89, 1.04], "bonded_neighbours_Å": {"Hf107": "O104 2.06, Cl109 2.29, Cl119 2.51, Cl113 2.52, Cl115 2.83, I120 2.73"}, "bonds_that_tie_it_to_the_surface_Å": {"Hf107": [2.06, 2.51, 2.52, 2.83]}, "ligands'_bonds_to_metal_atoms_Å": ["I: I120–Hf107 2.73"], "rise_from_its_starting_place_Å": 0.0, "bader_charges_e": {"Hf107": 2.42, "I120": -0.51}, "gap_eV": {"r²SCAN+rVV10": 2.81, "HSE06-D3(BJ)": 3.59}, "band_edges_from_the_vacuum_eV": {"r²SCAN+rVV10": {"highest_filled": -7.16, "lowest_empty": -4.35}, "HSE06-D3(BJ)": {"highest_filled": -7.59, "lowest_empty": -4.0}}, "dipole_e_Å": -0.1, "positions_Å": "O104 6.72 9.08 15.72; Hf107 6.26 8.54 17.65; Cl109 7.94 8.76 19.19; Cl113 7.01 6.25 16.92; Cl115 3.94 8.67 16.04; Cl119 5.53 10.94 17.62; I120 4.35 7.56 19.33"}, {"state": "HI", "formula": "HI", "bonded_neighbours_Å": {"H1": "I2 1.61"}, "bader_charges_e": {"H1": -0.06, "I2": 0.06}}, {"state": "HCl", "formula": "HCl", "bonded_neighbours_Å": {"H1": "Cl2 1.28"}, "bader_charges_e": {"H1": 0.29, "Cl2": -0.29}}, {"state": "the surface without its Hf atom and 4 Cl", "formula": "Hf₃₅O₆₀Cl₂₀", "other_starts_relaxed_by_dft_lie_higher_by_eV": [0.0, 0.34, 0.34, 0.5], "bonded_neighbours_Å": {"Cl115": "Hf94 2.48, Hf101 2.60", "O104": "Hf88 1.93, Hf101 1.98", "Hf101": "O104 1.98, O98 1.98, O77 2.00, O93 2.15, O87 2.29, Cl115 2.60", "Hf94": "O99 2.06, O85 2.11, O82 2.12, O93 2.16, O73 2.22, Cl115 2.48, Cl111 2.68", "Cl108": "Hf59 2.53, Hf89 2.55", "Cl109": "Hf95 2.54, Hf100 2.62", "Hf89": "O105 2.04, O80 2.05, O85 2.20, O83 2.25, O71 2.34, Cl114 2.38, Cl108 2.55", "Hf88": "O104 1.93, O84 2.08, O92 2.14, O79 2.20, O72 2.24, O87 2.26, Cl113 2.69"}, "gap_eV": {"r²SCAN+rVV10": 3.48, "HSE06-D3(BJ)": 4.45}, "dipole_e_Å": 0.34, "positions_Å": "Hf88 2.24 9.04 14.48; Hf89 7.80 5.41 14.71; Hf94 8.46 9.37 14.71; Hf101 5.12 10.62 14.81; O104 3.85 9.27 15.52; Cl108 5.81 6.82 13.96; Cl109 3.71 5.14 16.27; Cl115 6.57 9.03 16.29"}, {"state": "HfCl₃I", "formula": "HfICl₃", "bonded_neighbours_Å": {"Hf1": "Cl4 2.30, Cl2 2.30, Cl3 2.30, I5 2.67"}, "bader_charges_e": {"Hf1": 2.3, "Cl2": -0.6, "Cl3": -0.6, "Cl4": -0.6, "I5": -0.51}, "homo_lumo_gap_eV": {"r²SCAN+rVV10": 4.65, "HSE06-D3(BJ)": 5.38}, "positions_Å": "Hf1 7.98 8.57 7.86; Cl2 6.15 8.84 6.50; Cl3 8.30 10.49 9.08; Cl4 9.84 8.19 6.56; I5 7.59 6.50 9.50"}, {"state": "HfCl₄", "formula": "HfCl₄", "bonded_neighbours_Å": {"Hf1": "Cl5 2.30, Cl4 2.30, Cl2 2.30, Cl3 2.30"}, "bader_charges_e": {"Hf1": 2.39, "Cl5": -0.6}}]}, "run_times": ["r²SCAN+rVV10 relaxation in our DFT code, with the learned potential PET-MAD choosing the steps, 23 runs (115 to 120 atoms): 49 to 138 s each on 16 vCPUs (AMD EPYC, AMD EPYC 9755, Intel Xeon).", "r²SCAN+rVV10 single point in our DFT code, with a search for lower electronic states, 23 runs (115 to 120 atoms): 109 to 306 s each on 16 vCPUs (AMD EPYC, AMD EPYC 9755, Intel Xeon).", "search for low forms with the learned potential PET-MAD and D3(BJ), 4 runs (115 to 120 atoms): 845 to 2,936 s each on 16 vCPUs (AMD EPYC, Intel Xeon).", "search for low forms with the learned potential PET-MAD and D3(BJ), 3 runs (115 to 120 atoms): 1,703 to 2,134 s each on 32 vCPUs (AMD EPYC, Intel Xeon).", "rev-vdW-DF2 single point in our DFT code, with a search for lower electronic states, 4 runs (115 to 120 atoms): 59 to 175 s each on 16 vCPUs (AMD EPYC, AMD EPYC 9755).", "RPBE single point in our DFT code, with a search for lower electronic states, 4 runs (115 to 120 atoms): 42 to 152 s each on 16 vCPUs (AMD EPYC, AMD EPYC 9755).", "HSE06-D3(BJ) single point in our DFT code, with a search for lower electronic states, 2 runs (120 atoms): 22 to 23 s each on one H100.", "ωB97M-V single point in our DFT code, with a search for lower electronic states, 2 runs (120 atoms): 66 to 77 s each on one H100.", "search for a molecule's low forms with the learned potential OrbMol-v2, 4 runs (2 to 5 atoms): 9 to 10 s each on 8 vCPUs (AMD EPYC, Intel Xeon).", "r²SCAN+rVV10 relaxation of a molecule in our DFT code, with the learned potential OrbMol-v2 choosing the steps, 4 runs (2 to 5 atoms): 12 to 21 s each on 16 vCPUs (AMD EPYC).", "r²SCAN+rVV10 single point of a molecule in our DFT code, with a search for lower electronic states, 4 runs (2 to 5 atoms): 37 to 107 s each on 8 vCPUs (AMD EPYC, Intel Xeon).", "rev-vdW-DF2 single point of a molecule in our DFT code, with a search for lower electronic states, 4 runs (2 to 5 atoms): 21 to 77 s each on 8 vCPUs (AMD EPYC, Intel Xeon).", "RPBE single point of a molecule in our DFT code, with a search for lower electronic states, 4 runs (2 to 5 atoms): 9 to 43 s each on 8 vCPUs (AMD EPYC, Intel Xeon).", "HSE06-D3(BJ) single point of a molecule in our DFT code, with a search for lower electronic states, 2 runs (2 atoms): 17 to 23 s each on 8 vCPUs (AMD EPYC).", "ωB97M-V single point of a molecule in our DFT code, with a search for lower electronic states, 2 runs (2 atoms): 60 to 90 s each on 8 vCPUs (AMD EPYC).", "HSE06-D3(BJ) single point in our DFT code, with a search for lower electronic states (115 atoms): 23 s on one H200.", "ωB97M-V single point in our DFT code, with a search for lower electronic states (115 atoms): 60 s on one H200.", "HSE06-D3(BJ) single point of a molecule in our DFT code, with a search for lower electronic states (5 atoms): 33 s on 16 vCPUs (Intel Xeon).", "ωB97M-V single point of a molecule in our DFT code, with a search for lower electronic states (5 atoms): 69 s on 16 vCPUs (AMD EPYC).", "HSE06-D3(BJ) single point of a molecule in our DFT code, with a search for lower electronic states (5 atoms): 12 s on one H100.", "ωB97M-V single point of a molecule in our DFT code, with a search for lower electronic states (5 atoms): 16 s on one H200.", "HSE06-D3(BJ) single point in our DFT code, with a search for lower electronic states (115 atoms): 547 s on 16 vCPUs (AMD EPYC).", "ωB97M-V single point in our DFT code, with a search for lower electronic states (115 atoms): 2,744 s on 16 vCPUs (AMD EPYC)."]}